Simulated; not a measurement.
{"fragment": "(CH3)2NNH2", "formula": "C2H8N2", "face": "Pt(111)", "about": "Part of a network of reactions for the thermal atomic layer deposition of Pt on itself. The slab was cut from the crystal at rev-vdW-DF2's lattice (a = 3.954 Å), and is 6.8 Å thick, with its lowest 50% of atoms held. In rev-vdW-DF2's tests of this slab with Cl, CO and an adatom, a finer k-mesh than the energies' moved an energy of adsorption by up to 0.02 eV (1.5%), a wider cell (where the site was the same) by 0.03 eV (1.7%), and more held layers by 0.04 eV (2.7%), where the percentages are of those energies' mean size.", "method": "Plane-wave PAW DFT. rev-vdW-DF2 made the structures and vibrations, from starts that learned potentials proposed, and r²SCAN+rVV10, optB88-vdW and RPBE are single points on those structures. optB88-vdW is close kin to rev-vdW-DF2, so their agreement shows little, and RPBE has no dispersion, so it binds large fragments too weakly. A star marks what is adsorbed. Each fragment is alone in its cell on a clean face, where a film that grows is crowded and rough. Energies are electronic, with no zero-point energy unless they say so. The slab is Pt76, with its lowest 38 atoms held, in a cell of 1.29 nm² by 25 Å, with a dipole correction. Its k-mesh is 2×2 shifted for structures and 3×3 shifted for energies, which are extrapolated from a Gaussian smearing of 0.2 eV. Each energy had a search for lower electronic states. rev-vdW-DF2's also tested for a magnet, and the other methods have spin only where it found one. Free molecules and solids were relaxed in rev-vdW-DF2 too, in cells and meshes of their own, and each method has one cutoff for them and the slab. Atoms count as bonded within 1.22 times the sum of their covalent radii plus 0.1 Å, and hollows of different stacking aren't told apart. Wavenumbers are with the slab held still, so by the reduced mass the stretch of a bond to one of its atoms is too low, by up to about half where that atom is much the lighter.", "search": "The learned potential PET-MAD relaxed 112 starts, which were made by docking it at random sites. It then tried 64 changes to the lowest. Another learned potential relaxed 144 more starts. DFT relaxed 4 of the proposed structures.", "known_errors": ["Against 9 binding energies of H, O and small molecules on Ru, Rh and Ir, derived from measurements, the mean absolute error was 0.33 eV (29% of the mean size) in rev-vdW-DF2, 0.49 (43%) in r²SCAN+rVV10, 0.33 (29%) in optB88-vdW and 0.29 (25%) in RPBE. In rev-vdW-DF2, all of them were too strong. RPBE's error is mostly that of NH₃ and two alkanes, which it binds too weakly or not at all. In rev-vdW-DF2, 7 differences between them of over 0.2 eV (0.61 on average) were 25% off, and 100% had the right sign. So rev-vdW-DF2 missed our pass mark (0.2 eV and 25%, with differences under 50% off and 85% right in sign). Trends between faces are barely tested. No measured case had a halogen, a precursor or a large ligand, or was on Mo or a compound.", "A random 75 early fragments were searched again, about three times as hard and from another seed. In rev-vdW-DF2 that found a state over 0.1 eV lower (3% of a mean formation energy) in 6 of them, by at most 0.8 eV. The larger ones among them had had about 50 to 65 starts on PET-MAD, where later ones have 112."], "adsorption_energy_eV": {"reaction": "(CH3)2NNH2(g) → (CH3)2NNH2*", "rev-vdW-DF2": -1.74, "r²SCAN+rVV10": -1.99, "optB88-vdW": -1.76, "RPBE": -0.61, "range": "1.38 eV, 90% of their mean size (0.25 eV without RPBE)", "signs": "agree"}, "formation_energy_eV": {"reaction": "2 CH4(g) + 2 NH3(g) → (CH3)2NNH2* + 3 H2(g)", "rev-vdW-DF2": 1.65, "r²SCAN+rVV10": 1.76, "optB88-vdW": 1.61, "RPBE": 3.3, "range": "1.69 eV, 81% of their mean size (0.15 eV without RPBE)", "signs": "agree"}, "desorption": {"about": "Whole, by detailed balance with an ideal gas, assuming that every collision sticks with no barrier, on 15 sites a nm². It may react sooner. The adsorbate's atoms vibrate harmonically on a rigid slab, with imaginary modes and those under 50 cm⁻¹ raised to that, which understates the entropy of what is loosely bound.", "°C": [200, 300, 400], "rev-vdW-DF2_zero_point_change_on_adsorbing_eV": 0.05, "free_energy_of_adsorption_at_10_Pa_eV": {"rev-vdW-DF2": [-0.42, -0.16, 0.1], "r²SCAN+rVV10": [-0.67, -0.41, -0.15], "optB88-vdW": [-0.44, -0.18, 0.08], "RPBE": [0.71, 0.98, 1.24]}, "log10_rate_constant_per_s": {"rev-vdW-DF2": [-0.4, 2.6, 4.7], "r²SCAN+rVV10": [-3.1, 0.4, 2.8], "optB88-vdW": [-0.7, 2.4, 4.5], "RPBE": [11.6, 12.6, 13.2], "range": [14.7, 12.2, 10.4], "range_without_RPBE": [2.7, 2.2, 1.9]}}, "in_rev-vdW-DF2": {"bonded": "N to 1 Pt", "bonds_to_the_slab_Å": {"N10–Pt(s)": [2.16]}, "own_bonds_Å": {"C1–N5": 1.45, "N5–C6": 1.45, "N5–N10": 1.42}, "bader_charge_e": 0.44, "bader_charges_e": {"C1": 0.32, "N5": -0.65, "C6": 0.32, "N10": -0.61}, "work_function_eV": {"clean": 5.95, "with_it": 4.71}, "d_band_centre_of_the_bonded_atoms_when_clean_eV": -2.18, "largest_move_of_a_slab_atom_Å": 0.13, "wavenumbers_cm-1": "52 70 78 142 156 263 268 318 409 414 504 665 790 976 1018 1050 1097 1103 1126 1244 1337 1360 1382 1398 1408 1416 1428 1551 2599 2614 2984 2986 3048 3051 3275 3348", "poses_and_their_eV_above_it_on_the_structures_mesh": [["N to 1 Pt", 0.0], ["N to 1 Pt (×2)", 0.1], ["N to 1 Pt", 0.15]], "structure_Å": "C1 0.00 0.00 3.22; H2 -0.55 -0.95 3.29; H3 0.59 -0.02 2.26; H4 0.69 0.09 4.06; N5 -0.92 1.12 3.25; C6 -0.28 2.42 3.21; H7 0.41 2.50 4.06; H8 -1.03 3.22 3.28; H9 0.30 2.57 2.25; N10 -1.94 1.00 2.27; H11 -2.43 0.10 2.42; H12 -2.62 1.76 2.42; Pt(s) -1.64 1.03 0.13"}, "run_times": ["a search for a fragment's poses with the learned potential PET-MAD (88 atoms): 384 s on 16 vCPUs (Intel Xeon).", "relaxations with a learned potential, and not DFT (88 atoms): 17 s on one shared H100.", "rev-vdW-DF2 relaxation of a slab, 5 runs (76 to 88 atoms): 85 to 565 s each on 16 vCPUs (AMD EPYC, Intel Xeon).", "rev-vdW-DF2 single point on a slab, with a search for lower electronic states, 3 runs (76 to 88 atoms): 26 to 589 s each on 16 vCPUs (AMD EPYC).", "r²SCAN+rVV10 single point on a slab, with a search for lower electronic states, 2 runs (76 to 88 atoms): 201 to 330 s each on 16 vCPUs (AMD EPYC).", "optB88-vdW single point on a slab, with a search for lower electronic states, 2 runs (76 to 88 atoms): 96 to 106 s each on 16 vCPUs (AMD EPYC).", "RPBE single point on a slab, with a search for lower electronic states, 2 runs (76 to 88 atoms): 72 to 88 s each on 16 vCPUs (AMD EPYC, Intel Xeon).", "rev-vdW-DF2 force constants of an adsorbate by finite differences in the DFT code, 2 runs (88 atoms): 1,112 to 1,634 s each on 16 vCPUs (Intel Xeon)."]}